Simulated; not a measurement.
{"material": "amorphous In₅₁Zn₂₂Sn₁₈Hf₉ oxide", "nominal_atomic_percent": {"Hf": 3.56, "In": 20.2, "O": 60.4, "Sn": 7.13, "Zn": 8.71}, "how_its_cells_were_made": "The learned potential PET-MAD-S 1.6 cooled 6 melts of about 99 atoms (starting temperature 3000 to 3800 K) at 66 to 220 K/ps, with its pressure corrected to DFT's, to 45% of their starting temperature, and then to 300 K in a few ps. VASP, in r²SCAN+rVV10 without spin, then relaxed each glass's atoms and volume at 0 K. Springs kept the hot anions from pairing. So fast a quench leaves more disorder than a real glass has, and the composition may really crystallise or unmix.", "cell": "Number 3 of 6. One cell's values scatter about the glass's.", "atoms_in_the_cell": {"Hf": 4, "In": 20, "O": 60, "Sn": 7, "Zn": 8}, "structure": {"method": "A learned potential's quench, last relaxed in r²SCAN+rVV10 by our DFT code.", "cubic_cell_side_angstrom": 10.81, "positions_angstrom": {"Hf": [[4.83, 5.83, 9.57], [3.35, 10.38, 4.97], [9.14, 3.3, 6.57], [7.85, 9.07, 5.69]], "In": [[0.16, 2.75, 1.88], [4.28, 2.25, 2.92], [6.15, 1.45, 5.46], [5.89, 9.65, 2.79], [10.48, 8.75, 10.2], [2.42, 0.21, 1.52], [10.39, 10.55, 6.85], [3.84, 1.82, 7.48], [7.54, 2.64, 1.13], [5.4, 10.76, 10.63], [9.44, 4.83, 10.59], [1.37, 2.42, 5.36], [4.63, 5.4, 2.26], [7.24, 7.26, 0.41], [0.15, 9.54, 3.4], [2.06, 7.83, 8.2], [2.5, 7.52, 3.66], [10.63, 7.24, 6.1], [6.87, 3.12, 8.92], [4.57, 4.6, 5.79]], "O": [[8.01, 6.07, 2.36], [8.61, 7.28, 6.52], [1.26, 7.39, 10.25], [6.16, 3.84, 2.65], [4.57, 2.79, 4.86], [2.86, 3.72, 6.65], [1.72, 9.93, 10.54], [9.87, 8.8, 1.78], [7.67, 0.11, 4.81], [9.61, 2.64, 0.29], [3.83, 7.79, 9.44], [8.37, 10.17, 7.3], [0.35, 4.58, 9.61], [6.89, 1.39, 10.24], [0.17, 8.68, 7.87], [2.85, 5.07, 9.82], [2.39, 0.89, 6.27], [9.23, 6.99, 10.67], [10.77, 5.14, 1.58], [9.37, 4.87, 5.02], [6.5, 5.56, 5.24], [2.57, 0.9, 3.5], [5.36, 6.43, 0.66], [4.97, 10.76, 6.35], [8.65, 2.11, 8.14], [7.73, 2.81, 5.05], [0.39, 0.86, 8.33], [2.5, 2.53, 8.97], [7.6, 0.85, 2.24], [6.13, 8.11, 6.63], [7.49, 4.29, 10.63], [4.0, 6.0, 4.21], [7.99, 4.59, 7.66], [1.68, 9.26, 4.82], [3.39, 3.84, 1.77], [5.02, 3.8, 9.87], [10.4, 0.7, 2.75], [4.2, 9.62, 1.13], [1.08, 3.44, 3.64], [10.11, 1.53, 5.5], [9.86, 9.18, 5.19], [2.84, 6.63, 1.66], [6.9, 9.25, 1.02], [8.94, 3.2, 2.8], [4.24, 8.72, 3.99], [6.98, 8.37, 4.0], [1.66, 1.98, 0.65], [1.84, 9.03, 2.17], [6.68, 6.68, 9.2], [5.73, 2.57, 7.26], [0.52, 6.88, 4.1], [0.26, 3.57, 6.86], [5.04, 5.64, 7.54], [3.94, 0.15, 8.92], [6.31, 9.61, 9.15], [9.33, 10.46, 10.26], [1.38, 6.18, 7.16], [5.09, 0.46, 3.75], [3.27, 8.84, 6.85], [4.29, 1.47, 0.87]], "Sn": [[2.82, 8.28, 0.46], [1.61, 4.36, 8.13], [3.33, 3.05, 10.73], [7.74, 4.66, 3.79], [8.84, 1.4, 3.84], [4.89, 9.34, 7.84], [7.03, 6.29, 7.25]], "Zn": [[1.43, 5.61, 0.35], [9.73, 6.89, 2.0], [5.48, 7.36, 4.77], [10.02, 1.57, 9.6], [8.62, 10.29, 1.26], [0.11, 5.04, 3.78], [1.99, 0.45, 9.17], [7.86, 0.06, 8.97]]}}, "density": {"method": "The volume that VASP's r²SCAN+rVV10 gave after the learned potential's quench.", "known_error": "It was 4% from the measured density (root mean square) in 45 oxide glasses and dense films.", "g_per_cm3": 7.0}, "thermal_conductivity": {"method": "Calculated by the harmonic theory of Allen and Feldman, in r²SCAN+rVV10 without spin, by our plane-wave PAW DFT code. That relaxed the cell's atoms again at its volume, to 0.003 eV/Å, and found its force constants by perturbation theory, at 500 eV and Γ. They were interpolated to 4×4×4 wavevectors, with the long-ranged forces of the Born charges. A mode's diffusivity sums its couplings to the others by the heat flux, and we gave that sum's delta function a Gaussian's standard deviation of 1 meV, which is four spacings of the lower half of the modes. The modes have Bose–Einstein statistics, and the structure is frozen at every temperature. Anharmonicity, the long free paths of sound waves, any electrons' heat and a film's interfaces are left out.", "known_error": "It usually reads low, and it failed its check on films. For about 55 bulk oxide glasses at room temperature, it gave a median 0.8 of the measured value, and 0.65 to 1.1 for eight in ten. About a quarter of those were measured as diffusivities, which we multiplied by our own heat capacities. For 19 oxide and nitride films the median was 0.8 too, but that range was 0.5 to 1.6, and it predicted the changes between one laboratory's films no better than assuming none. In–Zn and In–Ga–Zn oxides read 0.45 to 0.75, and no oxide of Hf or Zr could be checked. Other temperatures are nearly unchecked, and the cold values can be much lower still, as Si₃N₄'s was at 100 K.", "at_300_k_w_per_m_k": 0.793, "along_x_y_and_z_at_300_k_w_per_m_k": [0.771, 0.801, 0.806], "by_temperature_w_per_m_k": {"100 K": 0.427, "150 K": 0.571, "200 K": 0.673, "250 K": 0.744, "300 K": 0.793, "400 K": 0.852, "500 K": 0.883, "600 K": 0.902}}, "dielectric_response": {"method": "Perturbation theory in r²SCAN+rVV10 by our DFT code, on a shifted 2×2×2 mesh, with the ions' part from the harmonic modes at Γ. One soft mode can dominate that part in a cell.", "known_error": "These weren't themselves checked against measurements. In 356 oxide cells both constants were a median 2% above those of a method in VASP, whose static constant erred by about 25% against measured oxides. That one was 1.6 to 1.8 times too high for five of nine films with much La or Zr, and only 0.4 to 0.6 of the four highest measured constants, those of Nb₂O₅, SrTa₂O₆, LaLuO₃ and a bismuth borate.", "electronic_dielectric_constant": 4.39, "static_dielectric_constant": 17.2, "mean_born_charges_e": {"Hf": 4.94, "In": 3.3, "O": -2.19, "Sn": 4.08, "Zn": 2.16}}, "notes_on_the_results": {"remarks": ["1 of the 6 melts showed Bragg peaks at first, and ended amorphous only when cooled again, faster."]}, "run_times": ["r²SCAN+rVV10 relaxation, perturbation theory with a field and Allen–Feldman sums in our DFT code (99 atoms): 743 s on 16 vCPUs (AMD EPYC)."]}